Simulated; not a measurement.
{"formula": "GaAlCl4", "space_group": "Pnna", "property": "lattice thermal conductivity", "of": {"temperature_K": 300}, "method": {"name": "the phonons' Boltzmann equation with three-phonon, four-phonon and isotope scattering, and wave-like tunnelling between branches, on forces from r²SCAN+rVV10", "program": "The DFT code, phono3py 4.13 and FourPhonon 1.3, with our own scripts for the force constants", "known_error": "In our tests near 300 K, some in PBEsol, crystals that were too anharmonic for this method or had imaginary modes came out at 0.3 to 4 times the measured value."}, "notes": ["The crystal is taken as perfectly ordered, and any mixing of its elements on one kind of site, as in a solid solution, would usually lower the conductivity, and greatly if their masses differ widely.", "An element's sites are numbered in the order in which the structure lists them.", "Wavevectors q are in the reciprocal axes of the conventional cell.", "The remaining notes are on the crystal's structure and ground state.", "The gap of a halide in r²SCAN+rVV10 is typically 25 to 35% too narrow, by our tests."], "caution": "Some of these results are doubtful; see the notes after them.", "values": {"conductivity_W_per_m_K": null}, "structure": {"cell": {"a": 7.114, "b": 9.401, "c": 9.388}, "sites": [["Ga", "4d", 0.1673, 0.25, 0.25], ["Al", "4c", 0.25, 0, 0.6826], ["Cl", "8e", 0.0093, 0.0443, 0.8138], ["Cl", "8e", 0.1685, 0.6786, 0.9466]], "relaxed_in": "r²SCAN+rVV10", "starting_structure": "a calculated one from the Materials Project"}, "ground_state": {"method": "r²SCAN+rVV10", "program": "dft", "energy_above_hull_meV_per_atom": 30, "magnetic_order": "none"}, "notes_on_the_results": {"notes": ["The conductivity isn't settled, since at 300 K the calculated widths of its phonons are on average 14.7% of their frequencies, and we trust this perturbation theory only up to 8%. Without four-phonon scattering, whose calculated rates are unsure once they are so high, the mean width would be 7.7%. The fitted force constants give no imaginary phonon.", "The solution itself came to 0.33 W/(m K), as a mean over directions. That and the figures below may be far off, and count as no values. In our tests, crystals that were too anharmonic mostly came out at 0.4 to 0.9 times their measured conductivities, but CuI at 4 times. The force constants were fitted to the forces in 58 randomly displaced supercells, with Born charges found by perturbation theory with r²SCAN.", "By direction, the solution came to 0.33 W/(m K) along a, 0.38 along b and 0.29 along c.", "The heat capacity is 1.45 MJ/(m³ K). In displacements as large as classical thermal motion's, the cubic forces are 20% of the harmonic ones. The strongest bonds set that figure, which says little of a loosely held atom. Over all the modes, most of which carry little heat, the phonons' widths are on average 14.7% of their frequencies, and would be 7.7% without four-phonon scattering. Four-phonon collisions make 33% of the scattering of those that carry the heat.", "Half of the heat is carried by phonons below 27 cm⁻¹, and nine tenths below 165, in a spectrum that reaches 528 and whose widest gap runs from 197 to 342. Half is carried by free paths of over 2.0 nm, in modes that hold 1.2% of the heat capacity. Half is carried by phonons that are faster than 1.3 km/s, and half by those that live longer than 1.4 ps. These medians follow whichever modes still carry the heat, so more scattering can raise them.", "By frequency, in steps of 50 cm⁻¹ from zero, the shares of the heat are 72, 13, 2, 5, 0, 0, 0, 0, 0 and 5%, with 2% above 500. By branch, counted from the lowest at each wavevector, the first 6 carry 21, 22, 13, 7, 2 and 1%, and the other 66 together 33%.", "These are the 8 modes with the largest shares of the heat on this mesh of 175 wavevectors, each with its number of equivalent wavevectors, its frequency, speed and lifetime, and their joint share: branch 3 at q = (0, 1/5, 0), ×2, 22 cm⁻¹, 2.9 km/s, 4.5 ps, 4.8%; branch 4 at q = (0, 0, 1/5), ×2, 22 cm⁻¹, 2.9 km/s, 3.0 ps, 3.2%; branch 2 at q = (0, 1/5, 0), ×2, 14 cm⁻¹, 1.9 km/s, 5.7 ps, 2.7%; branch 1 at q = (1/7, 1/5, 1/5), ×8, 19 cm⁻¹, 1.4 km/s, 3.2 ps, 2.5%; branch 2 at q = (1/7, 1/5, 0), ×4, 17 cm⁻¹, 1.5 km/s, 5.0 ps, 2.4%; branch 3 at q = (0, 1/5, 1/5), ×4, 27 cm⁻¹, 2.2 km/s, 2.3 ps, 2.4%; branch 1 at q = (0, 1/5, 1/5), ×4, 16 cm⁻¹, 1.8 km/s, 3.3 ps, 2.3%; branch 2 at q = (1/7, 1/5, 1/5), ×8, 21 cm⁻¹, 1.7 km/s, 2.0 ps, 2.1%. The modes nearest Γ also stand for the longer waves that the mesh misses, so their shares, and those of the lowest frequencies, depend on the mesh. The four-phonon rates are sampled at random, so the lifetime and share of a mode that is scattered mostly that way can be far off.", "It would be 21% higher without four-phonon scattering, the same with one isotope of each element, and the same by relaxation times. Tunnelling between modes gives 66% of it, or 0.22 W/(m K), which is left out of the shares of the heat above. Our own correction for the longest sound waves, which phono3py's mesh samples poorly, gives 5% of the conductivity. In grains of 100 nm, whose walls scatter every phonon, it is 0.33 W/(m K), or 100% as much. That includes 0.22 W/(m K) of tunnelling, which was calculated again with the walls' scattering added to the modes' widths. Of the heat in those grains, tunnelling aside, half is carried below 27 cm⁻¹ and nine tenths below 168, and the lowest three branches carry 55%. With tunnelling, the conductivity within such a grain is 0.33 W/(m K) along a, 0.37 along b and 0.28 along c. Tunnelling isn't calculated again for the mean values without four-phonon scattering and with one isotope of each element, but is held at 0.22 W/(m K).", "By the fitted force constants, the lowest optical mode at Γ is 23 cm⁻¹, moving the atoms mostly along b, with 51% of its kinetic energy on Cl (26% on Cl1 and 25% on Cl2) and 41% on Ga; and the lowest mode of the waves that double the cell, at q = (0, 0, 1/2), is 16 cm⁻¹, moving the atoms mostly along b, with 57% of its kinetic energy on Cl (29% on Cl2 and 28% on Cl1), 32% on Ga and 10% on Al. Under 40 cm⁻¹ the fit can be off by tens of cm⁻¹, and can hide a weak instability. A mode can be low because its atoms are heavy, so these shares needn't show which atom is held most loosely.", "At 300 K its phonons are strongly damped. Heat then also shifts their frequencies, which is left out, and can change the value by a third or more.", "In its harmonic spectrum, by frozen waves, a mode at Γ or on the zone's boundary is too soft, beside the calculation's noise, to be sure of its frequency or that it's real.", "The remaining notes are on the crystal's structure and ground state.", "The crystal's relaxation began in space group P2_1/c with 24 atoms in the primitive cell, and ended within 0.03 Å of the higher symmetry of space group Pnna."]}, "run_times": {"this_property": ["Drawing of randomly displaced supercells: 2 s on 4 vCPUs (AMD EPYC).", "r²SCAN+rVV10 single point, 60 runs: from 7 s (72 atoms, 2 k-points) to 32 s (120 atoms, 4 k-points) on 16 vCPUs (AMD EPYC), summing to 14 min.", "r²SCAN+rVV10 single point, 2 runs (72 atoms, 1 k-point): 18 to 20 s each on 4 vCPUs (AMD EPYC).", "r²SCAN DFPT permittivity and Born charges with their ground state (24 atoms, 16 k-points, further k-points of its own for the field's response): 21 s on 16 vCPUs (AMD EPYC).", "phono3py and FourPhonon, phonon Boltzmann transport with three-phonon scattering and randomly sampled four-phonon processes, after a fit of force constants to given forces (24 atoms, 175 three-phonon q-points): 3.7 min on 16 vCPUs (AMD EPYC).", "Together these used 4.8 vCPU-hours."]}}